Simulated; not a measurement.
{"property": "formation energy and charge levels of a defect in a 2D semiconductor or insulator", "host": "monolayer h-BN (honeycomb)", "formula": "BN", "defect": "Cl on a site of N beside a vacancy on a site of N", "symbol": "Cl_N–v_N", "series": ["Atoms on a site of N, beside a vacancy on a site of N, in monolayer h-BN, with what is put in changing", "Monolayers with Cl on the site of an anion beside a vacancy on the site of an anion, with the host changing"], "method": "Plane-wave PAW DFT in our DFT code, on a free-standing monolayer that repeats only in its plane, with no symmetry and no vibrations. r²SCAN+rVV10 made 74 rough relaxations in a cell of 50 sites at one k-point, from different sites, remade bonds, random moves and net spins, and from the lowest neutral shapes among 120 relaxations in the learned potential PET-MAD and in another. r²SCAN+rVV10 relaxed the lowest few at each charge in the main cell of 162 sites at Γ, and HSE06, which has no dispersion here, relaxed the lowest few of those, and each charge's shape at the next. r²SCAN+rVV10 also tried HSE06's lowest. rev-vdW-DF2 relaxed only r²SCAN+rVV10's lowest, or failing that HSE06's. Each of these three functionals has its own lattice, which is held. Forces were brought under 0.025 eV/Å. The charges from −2 to +2 were tried. The screened hybrid is a single point on HSE06's structure. It is r²SCAN with a share of exact exchange that follows the sheet's calculated screening, from 18% at short range to 100% at long range. Spin–orbit coupling is only in the values that name it, which are single points with any moment along the normal. Each listed charge's lowest state in the main cell was tested by our DFT code's search for lower electronic states. A charged cell is corrected to a lone defect by our own form of the dielectric-slab correction (after Komsa and others, Phys. Rev. X 4, 031044), with r²SCAN+rVV10's static polarisabilities and the far atoms' potentials.", "lab_check_and_known_error": "This kind missed its lab check for levels, sites and ionisation energies, and passed it for the type of doping. The levels were measured by tunnelling in Mo and W dichalcogenides on substrates, while these sheets are free, and are themselves uncertain by 0.1 to 0.35 eV. With spin–orbit shifts added, HSE06's one-electron levels missed 21 measured depths by 0.30 eV on average (14% of the gap, against a mark of 10%), mostly by being shallower, and ordered 87% of clearly different pairs rightly. Its charge transition levels missed 12 by 0.29 eV (15%), the screened hybrid's by 0.27 (14%), and both ordered only 55% rightly. HSE06 had the measured type of doping in 24 of 26 cases, and the site, shape or spin in 10 of 14, some of them measured on thicker crystals, and two hosts' ionisation energies missed by 3% on average. Before doubtful measurements were set aside those were 25 of 29, 10 of 15 and, for three hosts, 6%. No formation energy was checked against a measurement. In r²SCAN+rVV10, and mostly in Mo and W dichalcogenides, a cell about twice as large moved formation energies and levels by 0.02 eV on average (under 1% of the mean energy or gap), though a shallow carrier's can move by 0.2. In that functional VASP repeated 49 formation energies to 0.02 eV on average (0.7% of their mean size), and 99 levels to under 0.01 eV (0.3% of the gap). In 59 cases from across this kind, a search with three times the starts found an HSE06 state that was over 0.1 eV lower (4% of a typical gap) at 10 of 195 charges, by up to 0.85 eV, though at none in a Mo or W dichalcogenide.", "definitions": "A defect counts as named while its guests stay near their sites and no other atom leaves its own by most of a bond. Other defects of the same atoms, such as swaps, weren't searched in full. Charge transition levels are thermodynamic, between the lowest shapes and spins found at each charge, and include the weakly screened energy of charging a sheet in vacuum. Of the band gaps, only the screened hybrid's and G₀W₀'s have that energy too, so a level just beyond another method's edge (a negative depth) can be inside a free sheet's gap. The screened hybrid's depths can be a few tenths of an eV too large, as its gap is mostly wider than G₀W₀'s and lacks spin–orbit coupling. A substrate or a dielectric would narrow the gap, and make donors and acceptors shallower. A carrier spreads over the cell if its mean weight on the outer half of the atoms is over 60% of that on all. A charge that is only such a carrier isn't counted, and a method that doesn't hold a charge has no value for its levels. A defect that is positive at mid-gap acts as a donor, and one that is negative as an acceptor, while a neutral one may still be a deep trap. There two charges are given where a level lies within 0.1 eV, and a neutral defect's spread carrier counts as given up. The screening length is 2π times the in-plane polarisability. One-electron levels are Kohn–Sham eigenvalues above that method's valence band, aligned by the far atoms with no charge correction. They're among the ten bands on either side of the last filled one, less those that spread over the cell. Without spin or spin–orbit coupling each holds two electrons. HSE06's solid reservoirs have r²SCAN+rVV10's cells, which are scaled to its own minimum unless they hold layers, chains or molecules. In a limit that is rich in one of the host's elements, the monolayer sets the other's, and no further compound is considered. A method in which the monolayer is unstable against its elements has no such limits. Heights count from the bent sheet, and nearest atoms are in Å from the defect's middle, with z along the normal. Moments are Hirshfeld's. A small v is a vacancy.", "notes": ["The bottom of this sheet's conduction band is a weakly bound state near the vacuum level, so depths from it are less sure.", "Cl_N–v_N(+2) bends or strains the whole cell, so its energy depends on the cell's size.", "Cl_N–v_N(-1) bends or strains the whole cell, so its energy depends on the cell's size.", "In r²SCAN+rVV10 the level to the charge -2 lies well inside the conduction band, and isn't listed."], "host_values": {"lattice_constants_Å": {"HSE06": [2.495], "r²SCAN+rVV10": [2.499], "rev-vdW-DF2": [2.509]}, "bonds_in_HSE06_Å": {"B–N": [1.44]}, "band_gap_eV": {"HSE06": 5.67, "screened hybrid": 7.72, "r²SCAN+rVV10": 5.21, "rev-vdW-DF2": 4.36, "r²SCAN+rVV10 with spin–orbit coupling": 5.21, "G₀W₀ from r²SCAN, on HSE06's structure": 7.34}, "valence_band_from_the_vacuum_eV": {"HSE06": -6.57, "screened hybrid": -7.85, "r²SCAN+rVV10": -6.04, "rev-vdW-DF2": -5.97, "r²SCAN+rVV10 with spin–orbit coupling": -6.04}, "static_screening_length_in_r²SCAN+rVV10_Å": 8.6, "formation_energy_eV_per_formula_unit": {"HSE06": -2.67, "r²SCAN+rVV10": -2.69, "rev-vdW-DF2": -2.55}}, "formation_energy_when_neutral_eV": {"from Cl₂ gas and N₂ gas": {"HSE06": 10.59, "r²SCAN+rVV10": 10.51, "rev-vdW-DF2": 10.15}, "on the two limits": "They are lower bounds, since a guest's own compounds with the host's elements may form first, which can raise them by several eV.", "B-rich, with Cl from Cl₂ gas": {"HSE06": 5.25, "r²SCAN+rVV10": 5.13, "rev-vdW-DF2": 5.05}, "N-rich, with Cl from Cl₂ gas": {"HSE06": 10.59, "r²SCAN+rVV10": 10.51, "rev-vdW-DF2": 10.15}}, "energy_to_part_it_into_its_two_neutral_defects_eV": {"HSE06": 2.14, "r²SCAN+rVV10": 2.04, "rev-vdW-DF2": 2.0}, "charge_with_the_Fermi_level_at_mid_gap": {"HSE06": "0", "screened hybrid": "0", "r²SCAN+rVV10": "0", "rev-vdW-DF2": "0"}, "charges_stable_within_the_gap": {"HSE06": [1, 0, -1], "screened hybrid": [1, 0, -1]}, "charge_transition_levels": [{"transition": "(+2/+1)", "from_the_vacuum_eV": {"HSE06": -8.01, "screened hybrid": -7.99, "r²SCAN+rVV10": -7.88, "rev-vdW-DF2": -8.05, "r²SCAN+rVV10 with spin–orbit coupling": -7.88}, "above_the_valence_band_eV": {"HSE06": -1.44, "screened hybrid": -0.14, "r²SCAN+rVV10": -1.84, "rev-vdW-DF2": -2.08, "r²SCAN+rVV10 with spin–orbit coupling": -1.84}, "below_the_conduction_band_eV": {"HSE06": 7.11, "screened hybrid": 7.86, "r²SCAN+rVV10": 7.04, "rev-vdW-DF2": 6.44, "r²SCAN+rVV10 with spin–orbit coupling": 7.04}}, {"transition": "(+1/0)", "from_the_vacuum_eV": {"HSE06": -5.26, "screened hybrid": -5.38, "r²SCAN+rVV10": -5.24, "rev-vdW-DF2": -5.33, "r²SCAN+rVV10 with spin–orbit coupling": -5.24}, "above_the_valence_band_eV": {"HSE06": 1.3, "screened hybrid": 2.47, "r²SCAN+rVV10": 0.8, "rev-vdW-DF2": 0.64, "r²SCAN+rVV10 with spin–orbit coupling": 0.8}, "below_the_conduction_band_eV": {"HSE06": 4.36, "screened hybrid": 5.25, "r²SCAN+rVV10": 4.41, "rev-vdW-DF2": 3.72, "r²SCAN+rVV10 with spin–orbit coupling": 4.41}}, {"transition": "(0/-1)", "from_the_vacuum_eV": {"HSE06": -2.96, "screened hybrid": -2.96, "r²SCAN+rVV10": -2.88, "rev-vdW-DF2": -3.17, "r²SCAN+rVV10 with spin–orbit coupling": -2.88}, "above_the_valence_band_eV": {"HSE06": 3.61, "screened hybrid": 4.89, "r²SCAN+rVV10": 3.17, "rev-vdW-DF2": 2.8, "r²SCAN+rVV10 with spin–orbit coupling": 3.16}, "below_the_conduction_band_eV": {"HSE06": 2.06, "screened hybrid": 2.83, "r²SCAN+rVV10": 2.04, "rev-vdW-DF2": 1.56, "r²SCAN+rVV10 with spin–orbit coupling": 2.04}}], "agreement_of_the_methods": "HSE06, r²SCAN+rVV10 and rev-vdW-DF2 agree on the sign of the formation energy from the elements, and span 0.44 eV, or 4% of the largest. HSE06, screened hybrid, r²SCAN+rVV10 and rev-vdW-DF2 agree on its charge at mid-gap. From the vacuum, the 4 functionals' (+2/+1) levels span 0.17 eV, or 3% of HSE06's gap. From the vacuum, the 4 functionals' (+1/0) levels span 0.14 eV, or 2% of HSE06's gap. From the vacuum, the 4 functionals' (0/-1) levels span 0.29 eV, or 5% of HSE06's gap.", "states": [{"charge": 2, "method": "HSE06", "net_spin_μB": 1, "structure": "One Cl lies 1.30 Å along the normal and 0.06 Å sideways from a site of N, with 2 B at 1.88 and 1.91 Å. From it, that site's other neighbours are 1 B at 2.79 Å. A site of N is empty, and around it B–B is 1.83, 2.09 and 2.70 Å, against 2.50 Å in the perfect sheet. The two sites are 2.50 Å apart. Of the host's atoms, these have drawn together: B–B from 2.50 to 1.83 Å. The sheet bends by 0.8 Å across the cell.", "largest_moments_μB": ["B 0.38", "B 0.20", "B 0.14", "N 0.07"], "Bader_charges_e": ["Cl -0.68"], "one_electron_levels_in_the_gap_eV": {"HSE06": ["2.02: up, empty, 77% on B, 21% on N", "3.47: up, empty, 71% on B, 20% on N, 10% on Cl", "4.45: up, empty, 65% on B, 18% on N, 17% on Cl", "4.75: up, empty, 70% on B, 23% on N, 7% on Cl", "4.99: up, empty, 62% on B, 23% on N, 15% on Cl", "5.16: up, empty, 66% on B, 25% on N, 9% on Cl", "5.38: up, empty, 70% on B, 22% on N, 8% on Cl", "5.50: up, empty, 68% on B, 29% on N", "5.60: up, empty, 70% on B, 28% on N", "1.27: down, empty, 82% on B, 15% on N", "2.27: down, empty, 78% on B, 20% on N", "3.50: down, empty, 70% on B, 20% on N, 10% on Cl", "4.49: down, empty, 65% on B, 18% on Cl, 18% on N", "4.93: down, empty, 60% on B, 26% on N, 14% on Cl", "5.05: down, empty, 66% on B, 21% on N, 13% on Cl", "5.19: down, empty, 69% on B, 25% on N, 5% on Cl", "5.51: down, empty, 69% on B, 28% on N", "5.58: down, empty, 69% on B, 29% on N"], "r²SCAN+rVV10 with spin–orbit coupling": ["0.62: empty", "1.26: empty", "1.48: empty", "2.74: empty", "2.77: empty", "3.67: empty", "3.73: empty", "3.98: empty", "4.26 (×2): empty", "4.30: empty", "4.47 (×2): empty", "4.58: empty", "4.79 (×2): empty", "4.91 (×2): empty", "5.00 (×2): empty"]}, "charge_correction_eV": 3.53, "nearest_atoms": ["Cl 0.45 -0.74 1.83", "B -1.20 0.72 0.13", "B 0.40 2.05 0.28", "B -2.27 2.19 -0.09", "B 0.44 -2.35 0.80", "B 1.85 0.06 0.87", "N -2.01 -0.47 0.09", "N 0.35 3.47 0.12", "N -0.82 -2.80 0.42", "N -2.14 3.58 -0.08", "N 1.65 1.40 0.51", "N -3.46 1.49 -0.21", "N 1.69 -2.91 0.64", "N 2.96 -0.74 0.67", "B -2.04 -2.01 0.21", "B -0.88 4.28 0.00", "B -3.40 0.07 -0.10"]}, {"charge": 1, "method": "HSE06", "net_spin_μB": 0, "structure": "One B lies 0.68 Å along the normal and 0.68 Å sideways from a site of B, with 1 N at 1.43 Å, 1 Cl at 1.76 Å and 1 B at 1.93 Å. One Cl lies 2.28 Å along the normal and 0.52 Å sideways from a site of B, with 1 B at 1.76 Å. A site of N is empty, and around it B–B is 1.99 Å, against 2.50 Å in the perfect sheet. A site of N is empty, and around it B–B is 2.57 Å, against 2.50 Å in the perfect sheet. The sheet bends by 0.3 Å across the cell.", "Bader_charges_e": ["B +1.48", "Cl -0.71"], "one_electron_levels_in_the_gap_eV": {"HSE06": ["2.71: empty, 74% on B, 18% on N, 8% on Cl", "4.16: empty, 79% on B, 18% on N", "4.72: empty, 75% on B, 21% on N, 5% on Cl", "5.27: empty, 73% on B, 21% on N, 7% on Cl"], "r²SCAN+rVV10 with spin–orbit coupling": ["1.91 (×2): empty", "3.39 (×2): empty", "3.95 (×2): empty", "4.52 (×2): empty", "4.95 (×2): empty", "5.05 (×2): empty", "5.18 (×2): empty"]}, "charge_correction_eV": 0.85, "nearest_atoms": ["B -0.67 0.17 0.78", "Cl 0.06 0.11 2.38", "B 2.18 -0.61 -0.01", "B 1.20 -2.33 0.05", "N -1.45 -0.90 0.24", "B 1.07 1.80 0.14", "B -1.50 1.80 0.15", "N 2.13 0.91 0.01", "B -2.75 -0.30 -0.02", "N -0.10 -3.04 0.13", "B -1.39 -2.37 0.19", "N 0.99 3.19 0.19", "N -2.74 1.14 -0.06", "N -1.47 3.22 0.18", "N 3.52 -1.10 -0.07", "N 2.33 -3.21 0.01", "B -0.25 3.96 0.20", "B 3.59 -2.54 -0.05"], "next_states_found": [{"higher_by_eV": {"HSE06": 0.08}, "net_spin_μB": 0, "structure": "One B lies 0.62 Å sideways from a site of N, with 1 N at 1.56 Å and 2 B at 1.69 and 1.86 Å. One Cl lies 1.32 Å along the normal and 0.09 Å sideways from a site of N, with 2 B at 1.88 Å. A site of B is empty. The sheet bends by 1.0 Å across the cell."}]}, {"charge": 0, "method": "HSE06", "net_spin_μB": 1, "structure": "One B lies 0.53 Å along the normal and 0.78 Å sideways from a site of N, with 1 N at 1.55 Å, 1 B at 1.78 Å and 1 Cl at 1.83 Å. From it, that site's other neighbours are 1 B at 2.02 Å. One Cl lies 2.27 Å along the normal and 0.68 Å sideways from a site of B, with 1 B at 1.83 Å. From it, that site's other neighbours are 1 N at 2.84 Å. A site of N is empty, and around it B–B is 1.97 Å, against 2.50 Å in the perfect sheet. The sheet bends by 0.3 Å across the cell.", "largest_moments_μB": ["B 0.30", "B 0.20", "B 0.16", "Cl 0.12"], "Bader_charges_e": ["B +1.10", "Cl -0.71"], "one_electron_levels_in_the_gap_eV": {"HSE06": ["1.27: up, filled, 68% on B, 17% on N, 14% on Cl", "4.90: up, empty, 80% on B, 17% on N", "5.38: up, empty, 73% on B, 20% on N, 7% on Cl", "3.53: down, empty, 76% on B, 13% on N, 11% on Cl", "4.94: down, empty, 80% on B, 18% on N", "5.55: down, empty, 73% on B, 19% on N, 8% on Cl"], "r²SCAN+rVV10 with spin–orbit coupling": ["1.19: filled", "2.80: empty", "4.09: empty", "4.13: empty", "4.59: empty", "4.79: empty"]}, "nearest_atoms": ["B -0.57 0.32 0.62", "Cl 0.01 0.22 2.35", "B 1.21 -2.39 0.04", "B 2.20 -0.69 -0.03", "B 0.95 1.55 0.12", "N -1.43 -0.89 0.17", "B -1.60 1.72 0.24", "N -0.10 -3.08 0.11", "B -1.37 -2.35 0.13", "N 2.16 0.81 -0.02", "N 0.95 3.02 0.16", "B -2.75 -0.35 -0.04", "N -2.82 1.08 -0.08", "N -1.53 3.14 0.24", "N 2.33 -3.29 0.00", "N 3.54 -1.20 -0.09", "B -0.27 3.82 0.22", "B 3.59 -2.63 -0.06"]}, {"charge": -1, "method": "HSE06", "net_spin_μB": 0, "structure": "One B lies 0.44 Å along the normal and 0.57 Å sideways from a site of N, with 2 B at 1.67 and 1.77 Å, 1 N at 1.71 Å and 1 Cl at 1.94 Å. One Cl lies 2.34 Å along the normal and 0.75 Å sideways from a site of B, with 1 B at 1.94 Å. From it, that site's other neighbours are 1 N at 2.93 Å. A site of N is empty, and around it B–B is 1.96 Å, against 2.50 Å in the perfect sheet. The sheet bends by 0.6 Å across the cell.", "Bader_charges_e": ["B +0.99", "Cl -0.73"], "one_electron_levels_in_the_gap_eV": {"HSE06": ["0.08: filled, 46% on N, 39% on B, 16% on Cl", "0.11: filled, 72% on N, 20% on B, 9% on Cl", "0.21: filled, 72% on N, 18% on B, 11% on Cl", "0.51: filled, 58% on Cl, 23% on B, 18% on N", "0.88: filled, 70% on N, 17% on B, 14% on Cl", "2.49: filled, 71% on B, 18% on Cl, 11% on N", "5.53: empty, 80% on B, 19% on N"], "r²SCAN+rVV10 with spin–orbit coupling": ["0.11 (×2): filled", "0.15 (×2): filled", "0.24 (×2): filled", "0.52 (×2): filled", "0.88 (×2): filled", "2.48 (×2): filled", "4.71 (×2): empty"]}, "charge_correction_eV": 0.98, "nearest_atoms": ["B -0.52 0.47 0.73", "Cl 0.11 0.18 2.54", "B 1.17 -2.40 0.03", "B 0.88 1.40 0.19", "B 2.17 -0.72 -0.05", "N -1.47 -0.89 0.32", "B -1.68 1.65 0.66", "B -1.40 -2.33 0.20", "N -0.14 -3.10 0.11", "N 2.16 0.76 -0.04", "N 0.90 2.94 0.23", "B -2.80 -0.37 0.29", "N -2.94 1.04 0.42", "N 2.29 -3.32 -0.04", "N 3.51 -1.25 -0.15", "N -1.61 3.10 0.55", "B -0.32 3.73 0.38", "B 3.55 -2.67 -0.12"]}], "lowest_neutral_shapes_of_the_search": [{"method": "r²SCAN+rVV10, roughly, in the small cell", "above_the_lowest_eV": 0.0, "net_spin_μB": 1, "structure": "One B lies 0.53 Å along the normal and 0.80 Å sideways from a site of B, with 1 N at 1.56 Å, 1 B at 1.77 Å and 1 Cl at 1.83 Å. One Cl lies 2.25 Å along the normal and 0.67 Å sideways from a site of B, with 1 B at 1.83 Å. A site of N is empty, and around it B–B is 2.02 Å, against 2.50 Å in the perfect sheet. A site of N is empty, and around it B–B is 2.58 Å, against 2.50 Å in the perfect sheet. The sheet bends by 0.2 Å across the cell."}, {"method": "r²SCAN+rVV10, roughly, in the small cell", "above_the_lowest_eV": 0.86, "net_spin_μB": 1, "structure": "One B lies 0.08 Å along the normal and 0.49 Å sideways from a site of N, with 2 B at 1.63 and 1.72 Å and 1 N at 1.76 Å. One Cl lies 1.28 Å along the normal and 0.10 Å sideways from a site of N, with 2 B at 1.88 Å. A site of B is empty. The sheet bends by 0.6 Å across the cell."}, {"method": "r²SCAN+rVV10, roughly, in the small cell", "above_the_lowest_eV": 1.07, "net_spin_μB": 1, "structure": "One B lies 0.63 Å sideways from a site of N, with 1 N at 1.59 Å and 2 B at 1.69 and 1.86 Å. One Cl lies 1.96 Å along the normal and 0.45 Å sideways from a site of N, with 1 B at 1.82 Å. From it, that site's other neighbours are 1 B at 2.77 Å. A site of B is empty. The sheet bends by 0.5 Å across the cell."}], "run_times": ["r²SCAN+rVV10 single point in our DFT code (50 atoms): 9 s on 4 vCPUs (AMD EPYC).", "r²SCAN+rVV10 rough relaxations of the search, up to eight in turn, in our DFT code, 15 runs (49 atoms): 151 to 12,075 s each on 4 vCPUs (AMD EPYC, Intel Xeon).", "relaxations with a learned potential, and not DFT (49 atoms): 14 s on one shared H100.", "relaxations with the learned potential PET-MAD, and not DFT (49 atoms): 112 s on 16 vCPUs (AMD EPYC).", "r²SCAN+rVV10 single point in our DFT code, 6 runs (161 to 162 atoms): 28 to 130 s each on 16 vCPUs (AMD EPYC, AMD EPYC 9755, Intel Xeon).", "r²SCAN+rVV10 relaxation in our DFT code, 8 runs (161 atoms): 271 to 2,743 s each on 16 vCPUs (AMD EPYC, Intel Xeon).", "HSE06 single point in our DFT code (162 atoms): 16 s on one H200.", "HSE06 relaxation in our DFT code, 11 runs (161 atoms): 14 to 40 s each on one H100.", "HSE06 search for a lower electronic state in our DFT code, 5 runs (161 atoms): 29 to 39 s each on one H100.", "r²SCAN+rVV10 search for a lower electronic state in our DFT code, 4 runs (161 atoms): 104 to 185 s each on 16 vCPUs (AMD EPYC, AMD EPYC 9755).", "screened hybrid single point in our DFT code (162 atoms): 33 s on one H200.", "screened hybrid single point with a search for a lower electronic state in our DFT code, 4 runs (161 atoms): 37 to 89 s each on one H100.", "rev-vdW-DF2 single point in our DFT code (162 atoms): 27 s on 16 vCPUs (AMD EPYC).", "rev-vdW-DF2 relaxation with a search for a lower electronic state in our DFT code, 4 runs (161 atoms): 139 to 711 s each on 16 vCPUs (AMD EPYC, AMD EPYC 9755, Intel Xeon).", "r²SCAN+rVV10 spin–orbit single point in our DFT code (162 atoms): 14 s on one H200.", "r²SCAN+rVV10 spin–orbit single point with a search for a lower electronic state in our DFT code, 4 runs (161 atoms): 12 to 29 s each on one H100."]}